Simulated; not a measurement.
{"formula": "Sc2Hf3Fe2", "space_group": "C2/m", "property": "relaxed structure and formation energy", "method": {"name": "r²SCAN", "program": "dft", "known_error": "On magnetic metals in our tests, it missed measured formation enthalpies by 0.08 eV per atom and volumes by 2% on average. Its competing phases and elements may have used any of our builds. Put on one zero, their energies agreed within 0.13 meV per atom in nine of ten, but about one magnetic run in fifty ended in another state."}, "notes": ["A learned potential took the relaxation's first steps, and DFT finished it. No distortion of lower symmetry was looked for, except any that an order of spins or orbitals brings, so the crystal may be unstable against one.", "The values with spin–orbit coupling rest on a further run, with no atom moved and the spins started along c. All the others leave it out.", "The hull is built from a list of measured and predicted phases of these elements, in the same method. Most of those were relaxed by a learned potential and then loosely by DFT, which in a few left the potential's cell as it was.", "In our tests the cohesive energies of 22 transition metals missed by 0.4 eV per atom on average, and a compound carries its elements' errors in proportion.", "The states at the Fermi level are averaged over about 0.1 eV.", "A label such as Hf1 counts that element's sites, in the structure's order.", "The formation energy is relative to hcp Sc (ferromagnetic in r²SCAN, unlike the real metal; the moments lower that metal by about 40 meV per Sc atom), hcp Hf and ferromagnetic bcc Fe.", "Our list of phases has no other structure of this formula, so none was compared.", "r²SCAN puts the magnetic metals Cr, Fe and Co too low in energy beside many of their compounds, so one that has been made can seem unstable, most of all where that element is among its competing phases. In our tests, the formation energies of CoSb, Co₂P, Zr₂Co, HfCo₂, FeGe, FeSi and Cr₃Si lay about 0.1 to 0.2 eV per atom above measured ones, but those of Pt's alloys with Cr or Fe (CrPt₃, FePt, FePt₃ and Fe₃Pt) lay about as far below.", "r²SCAN can give a metal moments that are too large, or that the real one lacks, and can choose the wrong order."], "values": {"formation_energy_eV_per_atom": -0.001, "energy_above_hull_meV_per_atom": 111, "cohesive_energy_eV_per_atom": 5.21, "band_gap_eV": 0.0, "states_at_fermi_level_per_eV_per_atom": 0.8, "unenhanced_sommerfeld_coefficient_mJ_per_K2_per_mol_of_atoms": 1.89, "density_g_per_cm3": 9.07, "volume_Å3_per_atom": 19.28, "magnetic_order": "antiferromagnetic", "kind_of_order_is_decided_in_this_method": true, "net_moment_μB_per_formula_unit": 0.0, "formation_energy_with_spin_orbit_eV_per_atom": -0.008, "band_gap_with_spin_orbit_eV": 0.0, "states_at_fermi_level_with_spin_orbit_per_eV_per_atom": 0.83, "dimensions_of_bonding": 3, "is_polar": false, "nearest_neighbours_Å": {"Hf–Fe": 2.6, "Sc–Fe": 2.67}, "neighbours": {"Sc": "4 Fe (2 at 2.67, 1 at 3.44 and 1 at 3.48 Å, the nearest two 77° apart), 7 Hf at 3.25 to 3.39 Å and 4 Sc (2 at 3.31 and 2 at 3.33 Å)", "Hf1": "4 Fe at 2.63 Å, 4 Hf (2 at 3.23 and 2 at 3.33 Å) and 6 Sc (4 at 3.26 and 2 at 3.39 Å)", "Hf2": "3 Fe (2 at 2.60 and 1 at 2.62 Å), 6 Hf at 3.11 to 3.33 Å and 4 Sc (2 at 3.25 and 2 at 3.34 Å)", "Fe": "5 Hf (2 at 2.60, 1 at 2.62 and 2 at 2.63 Å), 4 Sc (2 at 2.67, 1 at 3.44 and 1 at 3.48 Å) and 2 Fe at 3.33 Å"}, "lowest_mixture_of_other_formulas": [{"formula": "HfFe2", "space_group": "Fd-3m", "share_of_atoms": 0.429, "formation_energy_eV_per_atom": -0.256, "structure_is_from": "the Materials Project"}, {"formula": "ScHf5", "space_group": "P-62m", "share_of_atoms": 0.343, "formation_energy_eV_per_atom": -0.006, "structure_is_from": "the Materials Project"}, {"formula": "Sc", "share_of_atoms": 0.229}], "energy_above_that_mixture_meV_per_atom": 111}, "structure": {"cell": {"a": 11.033, "b": 3.334, "c": 8.21, "beta": 116.68}, "sites": [["Sc", "4i", 0.3435, 0, 0.1897], ["Hf", "2a", 0, 0, 0], ["Hf", "4i", 0.1176, 0, 0.4377], ["Fe", "4i", 0.3259, 0, 0.7613]], "relaxed_in": "r²SCAN", "before_relaxation": {"source": "a calculated one from the Alexandria database", "space_group": "C2/m", "cell": {"a": 11.017, "b": 3.318, "c": 8.192, "beta": 116.46}, "sites": [["Sc", "4i", 0.3423, 0, 0.1898], ["Hf", "2a", 0, 0, 0], ["Hf", "4i", 0.1183, 0, 0.4379], ["Fe", "4i", 0.3266, 0, 0.7612]]}}, "run_times": {"relaxation_and_ground_state": ["The learned potential PET-OMat, first guess at the structure, which DFT may not use (7 atoms): 7 s on 4 vCPUs (AMD EPYC).", "r²SCAN single point, 2 runs (7 atoms): 18 s (400 k-points, light settings) and 19 s (81 k-points, spin-polarised) on 4 vCPUs (AMD EPYC).", "r²SCAN single point, 27 runs (spin-polarised): from 11 s (7 atoms, 400 k-points, light settings) to 1.8 min (28 atoms, 120 k-points, light settings) on 16 vCPUs (AMD EPYC), summing to 13 min.", "r²SCAN relaxation, 3 runs (7 atoms, 288 k-points, spin-polarised): from 28 s (6 steps) to 61 s (8 steps) on 16 vCPUs (AMD EPYC), summing to 2.1 min.", "r²SCAN single point with band energies (7 atoms, 735 k-points, bands at 482 k-points, spin-polarised): 73 s on 16 vCPUs (AMD EPYC).", "r²SCAN single point with density of states (7 atoms, 144 k-points, 1,152-point k-mesh for the density of states, spin-polarised): 29 s on 16 vCPUs (AMD EPYC).", "r²SCAN+SOC single point with density of states (7 atoms, 144 k-points, 1,152-point k-mesh for the density of states): 1.8 min on 16 vCPUs (AMD EPYC).", "Together these used 5.1 vCPU-hours."]}}